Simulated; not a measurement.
{"material": "amorphous La₀.₉Y₀.₁O₁.₅ on Si", "family": "amorphous insulators on silicon, germanium and other cubic channels", "design": {"channel": "Si", "host": "La", "guest": "Y", "share": 0.1, "nitrogen": 0}, "what": "one periodic stack of amorphous La₀.₉Y₀.₁O₁.₅ and Si(001), with two interfaces", "formula": "La36Y4O76Si88", "method": "A stack is periodic, with two abrupt interfaces on Si(001), and has no native oxide, interlayer, hydrogen or fixed charge. The insulator has just enough extra anions to take the electrons of the faces' cut bonds. The insulator was melted and quenched between the faces by the learned potential PET-MAD, with every mass set to 25 u, under restraints that keep the channel whole, its back bonds free of anions, the anions apart and the film unpolarised. Then r²SCAN relaxed it for up to about eight steps at one k-point, with the channel's inner planes held, and lined up the two sides by the potentials at their atoms. The insulator's edges are medians over 6 cells of the glass alone, which PET-MAD quenched and r²SCAN relaxed. They are from PBE0 with 1/ε∞ of exact exchange, in one snapshot of PET-MAD's zero-point and 300 K vibrations. The channel's edges are HSE06's at r²SCAN's lattice, with the valence edge raised as spin–orbit coupling raises r²SCAN's. The code is our DFT code, but for the channel's lattice and spin–orbit shift and the glass's ε∞, which are VASP's.", "check_against_measurements": {"summary": "This method failed its check, against internal photoemission from one group on 12 channels and photoemission from seven groups on silicon. Between channels, a change in the insulator's conduction edge over the channel's valence edge was 0.68 eV off (root mean square), where 0.5 was allowed and predicting no change gives 0.70. A change of insulator was 0.69 eV off for electrons, against 0.64, and 0.87 for holes, against 0.92. Without silica, both were about twice as far off as predicting no change. Against internal photoemission, the conduction edges of insulators other than silica lay 0.5 eV too low on silicon, on average, and 0.5 eV too high on germanium. Barriers for holes were 0.7 eV too high on average, and Al₂O₃'s and HfO₂'s on silicon 0.9 to 2.3 eV too high. Nine of the alloy channels weren't compared, SiGe among them. The channel's gap, which the barrier for electrons subtracts, is unchecked, as are the density, the permittivity and the bonds.", "properties": {}}, "caveats": ["The potential feels no long-range field, and it sets where the ions near the interface end up, and so the interface's dipole. Melting eight pairs again in r²SCAN moved their mean barriers by up to 0.7 eV, and the standard errors leave that out.", "A stack has a gap if r²SCAN gives it over 0.3 eV at its one k-point. The others are averaged in, and the mean is unsound if they are the majority.", "By our own rule, a cell is partly crystallised if its cations' strongest Bragg peak is over half a perfect crystal's. Glassy ones have 0.15 to 0.4 of it, and some lie between.", "The hybrid's gaps of these glasses can miss those of real films by about 2 eV either way. Silica's is 9.9 eV against a measured 8.9 (Afanas'ev and Stesmans, 2000)."], "against_photoemission": "This very pair wasn't compared. In the check's AlLaO₃ on Si, the insulator's conduction edge over the channel's valence edge is within 0.1 eV of one group's measured value, and the barrier for holes is 0.36 eV above what follows from that group's gap of the insulator. In the check's LaLuO₃ on Si, the insulator's conduction edge over the channel's valence edge is 0.12 eV below one group's measured value, and the barrier for holes is 0.21 eV above what follows from that group's gap of the insulator. In the check's LaScO₃ on Si, the insulator's conduction edge over the channel's valence edge is 0.18 eV below one group's measured value, and the barrier for holes is within 0.1 eV of what follows from that group's gap of the insulator. This design may miss by another amount.", "this_stack": {"electron_barrier_ev": 1.98, "hole_barrier_ev": 2.029, "r2scan_gap_at_one_k_point_ev": 1.213}, "mean_of_all_stacks": {"electron_barrier_ev": 1.747, "hole_barrier_ev": 2.261, "percent_with_a_gap": 100.0}, "partly_crystallised": false, "strongest_bragg_peak_of_the_cations": 0.408, "mean_atom_of_the_channel_faces": {"bonds_to_insulator_anions": 2.0, "bonds_to_insulator_cations": 0.0, "bonds_along_the_face": 0.0, "share_with_under_four_bonds": 0.0}, "largest_force_left_ev_angstrom": 0.073, "quench_ps": 13.8, "structure_from_learned_potential": {"lattice_angstrom": [[10.88, 0.0, 0.0], [0.0, 10.88, 0.0], [0.0, 0.0, 31.784]], "sites_fractional": [["Si", 0.0308, 0.0194, 0.4269], ["Si", 0.2417, 0.2256, 0.4301], ["Si", 0.9797, 0.4819, 0.4303], ["Si", 0.2749, 0.76, 0.4258], ["Si", 0.4763, 0.9705, 0.4326], ["Si", 0.7687, 0.275, 0.4254], ["Si", 0.5141, 0.5368, 0.428], ["Si", 0.7345, 0.7291, 0.4292], ["Si", 0.1312, 0.3757, 0.3892], ["Si", 0.3799, 0.1186, 0.3873], ["Si", 0.132, 0.8741, 0.385], ["Si", 0.3818, 0.6313, 0.381], ["Si", 0.6211, 0.3831, 0.3867], ["Si", 0.8785, 0.1251, 0.3862], ["Si", 0.626, 0.8748, 0.3879], ["Si", 0.8767, 0.6239, 0.3863], ["Si", 0.0039, 0.2533, 0.3436], ["Si", 0.253, 0.0013, 0.3421], ["Si", 0.0009, 0.751, 0.3434], ["Si", 0.2507, 0.4998, 0.3433], ["Si", 0.5005, 0.2503, 0.3442], ["Si", 0.7504, 0.0002, 0.3439], ["Si", 0.5063, 0.7562, 0.3408], ["Si", 0.7503, 0.5013, 0.3425], ["Si", 0.125, 0.125, 0.2995], ["Si", 0.375, 0.375, 0.2995], ["Si", 0.125, 0.625, 0.2995], ["Si", 0.375, 0.875, 0.2995], ["Si", 0.625, 0.125, 0.2995], ["Si", 0.875, 0.375, 0.2995], ["Si", 0.625, 0.625, 0.2995], ["Si", 0.875, 0.875, 0.2995], ["Si", 0.0, 0.0, 0.2567], ["Si", 0.25, 0.25, 0.2567], ["Si", 0.0, 0.5, 0.2567], ["Si", 0.25, 0.75, 0.2567], ["Si", 0.5, 0.0, 0.2567], ["Si", 0.75, 0.25, 0.2567], ["Si", 0.5, 0.5, 0.2567], ["Si", 0.75, 0.75, 0.2567], ["Si", 0.125, 0.375, 0.2139], ["Si", 0.375, 0.125, 0.2139], ["Si", 0.125, 0.875, 0.2139], ["Si", 0.375, 0.625, 0.2139], ["Si", 0.625, 0.375, 0.2139], ["Si", 0.875, 0.125, 0.2139], ["Si", 0.625, 0.875, 0.2139], ["Si", 0.875, 0.625, 0.2139], ["Si", 0.0, 0.25, 0.1711], ["Si", 0.25, 0.0, 0.1711], ["Si", 0.0, 0.75, 0.1711], ["Si", 0.25, 0.5, 0.1711], ["Si", 0.5, 0.25, 0.1711], ["Si", 0.75, 0.0, 0.1711], ["Si", 0.5, 0.75, 0.1711], ["Si", 0.75, 0.5, 0.1711], ["Si", 0.125, 0.125, 0.1284], ["Si", 0.375, 0.375, 0.1284], ["Si", 0.125, 0.625, 0.1284], ["Si", 0.375, 0.875, 0.1284], ["Si", 0.625, 0.125, 0.1284], ["Si", 0.875, 0.375, 0.1284], ["Si", 0.625, 0.625, 0.1284], ["Si", 0.875, 0.875, 0.1284], ["Si", 0.9993, 0.0013, 0.0864], ["Si", 0.2526, 0.248, 0.0863], ["Si", 0.0008, 0.5002, 0.0838], ["Si", 0.2505, 0.7495, 0.0838], ["Si", 0.4993, 0.0011, 0.0842], ["Si", 0.7497, 0.2511, 0.0841], ["Si", 0.4993, 0.5008, 0.0846], ["Si", 0.7529, 0.7484, 0.0853], ["Si", 0.1294, 0.37, 0.0432], ["Si", 0.3737, 0.1269, 0.0407], ["Si", 0.1248, 0.8809, 0.0429], ["Si", 0.375, 0.6241, 0.0395], ["Si", 0.6253, 0.3778, 0.0405], ["Si", 0.8798, 0.127, 0.0423], ["Si", 0.6292, 0.8759, 0.0429], ["Si", 0.8781, 0.6277, 0.0396], ["Si", 0.0238, 0.2317, 0.9991], ["Si", 0.2271, 0.022, 0.9985], ["Si", 0.985, 0.7799, 0.9988], ["Si", 0.2668, 0.472, 0.9986], ["Si", 0.4814, 0.2698, 0.9982], ["Si", 0.7715, 0.9853, 0.0009], ["Si", 0.5257, 0.7343, 0.0], ["Si", 0.7299, 0.5232, 0.9976], ["O", 0.2499, 0.343, 0.7434], ["O", 0.635, 0.3736, 0.8803], ["La", 0.2232, 0.971, 0.6249], ["O", 0.4957, 0.5808, 0.6471], ["La", 0.7691, 0.435, 0.826], ["O", 0.9652, 0.5001, 0.795], ["O", 0.2401, 0.165, 0.6592], ["La", 0.4527, 0.9393, 0.7311], ["O", 0.8751, 0.1289, 0.5342], ["O", 0.6178, 0.6146, 0.8207], ["La", 0.7715, 0.256, 0.9224], ["O", 0.0384, 0.0886, 0.6048], ["O", 0.8374, 0.3106, 0.5993], ["O", 0.746, 0.4747, 0.708], ["La", 0.9662, 0.5006, 0.7194], ["O", 0.3985, 0.4001, 0.5555], ["O", 0.4331, 0.1101, 0.8638], ["O", 0.6279, 0.8027, 0.7113], ["O", 0.5176, 0.404, 0.7468], ["La", 0.3749, 0.6852, 0.8217], ["La", 0.3321, 0.5046, 0.6982], ["O", 0.0051, 0.2919, 0.699], ["O", 0.877, 0.3725, 0.4405], ["O", 0.7784, 0.2664, 0.785], ["La", 0.0858, 0.6278, 0.6193], ["O", 0.6871, 0.468, 0.5403], ["La", 0.8553, 0.914, 0.9015], ["O", 0.723, 0.0397, 0.9562], ["O", 0.6, 0.2748, 0.6468], ["La", 0.2452, 0.9831, 0.8266], ["O", 0.7926, 0.1003, 0.8694], ["Y", 0.4822, 0.9719, 0.5497], ["O", 0.9197, 0.7064, 0.5577], ["O", 0.0063, 0.0146, 0.7368], ["La", 0.9221, 0.0982, 0.8041], ["O", 0.2489, 0.4701, 0.6295], ["La", 0.6323, 0.6675, 0.8952], ["O", 0.9489, 0.7295, 0.7462], ["O", 0.1281, 0.1829, 0.805], ["La", 0.837, 0.8933, 0.7157], ["O", 0.7232, 0.6892, 0.6115], ["O", 0.287, 0.9587, 0.9574], ["O", 0.0816, 0.3247, 0.5447], ["La", 0.1061, 0.1039, 0.5309], ["O", 0.7601, 0.9803, 0.7762], ["La", 0.4058, 0.2334, 0.6108], ["O", 0.2999, 0.2686, 0.4746], ["O", 0.3047, 0.0791, 0.5639], ["La", 0.5281, 0.32, 0.5045], ["O", 0.7172, 0.231, 0.4712], ["La", 0.6087, 0.6151, 0.7453], ["Y", 0.3957, 0.2878, 0.7829], ["La", 0.152, 0.8123, 0.7234], ["O", 0.3699, 0.8671, 0.4443], ["O", 0.2058, 0.6164, 0.5545], ["O", 0.4847, 0.7596, 0.5677], ["La", 0.4843, 0.9998, 0.925], ["O", 0.9429, 0.502, 0.6431], ["O", 0.6279, 0.6306, 0.9837], ["La", 0.5676, 0.808, 0.6392], ["O", 0.3225, 0.8379, 0.8761], ["O", 0.378, 0.3756, 0.9821], ["La", 0.666, 0.2685, 0.7232], ["O", 0.1298, 0.1266, 0.4436], ["O", 0.8748, 0.8799, 0.9839], ["O", 0.4532, 0.8867, 0.8011], ["O", 0.7747, 0.4775, 0.9516], ["O", 0.6398, 0.881, 0.8846], ["La", 0.7232, 0.4792, 0.6314], ["O", 0.1454, 0.6096, 0.6962], ["La", 0.4331, 0.3784, 0.8986], ["O", 0.0501, 0.8317, 0.6489], ["Y", 0.1469, 0.1674, 0.7267], ["O", 0.9851, 0.9629, 0.4716], ["O", 0.5224, 0.1388, 0.7604], ["O", 0.6966, 0.9285, 0.5512], ["O", 0.5304, 0.219, 0.9528], ["O", 0.4955, 0.0105, 0.6176], ["La", 0.8714, 0.3493, 0.5279], ["O", 0.116, 0.5851, 0.8692], ["La", 0.0493, 0.293, 0.6279], ["O", 0.7916, 0.7814, 0.473], ["La", 0.1113, 0.3903, 0.8308], ["O", 0.4828, 0.7903, 0.9549], ["O", 0.4289, 0.5919, 0.8953], ["La", 0.2217, 0.4659, 0.5042], ["O", 0.1896, 0.781, 0.7974], ["La", 0.9846, 0.5308, 0.9255], ["O", 0.0993, 0.8972, 0.5533], ["O", 0.7669, 0.9681, 0.6484], ["La", 0.6979, 0.6878, 0.54], ["La", 0.0466, 0.7537, 0.5043], ["O", 0.0124, 0.524, 0.4781], ["O", 0.33, 0.8543, 0.6764], ["La", 0.9968, 0.7155, 0.8217], ["La", 0.7128, 0.1323, 0.6036], ["O", 0.4016, 0.6576, 0.7482], ["O", 0.0015, 0.9281, 0.8473], ["O", 0.92, 0.3768, 0.8746], ["O", 0.2031, 0.5176, 0.9554], ["Y", 0.3859, 0.5756, 0.5881], ["O", 0.8511, 0.6886, 0.8841], ["O", 0.2169, 0.6798, 0.4632], ["O", 0.5567, 0.1734, 0.5549], ["O", 0.532, 0.0148, 0.4775], ["La", 0.9126, 0.8983, 0.5973], ["La", 0.765, 0.013, 0.4892], ["O", 0.265, 0.0107, 0.7522], ["O", 0.4402, 0.494, 0.4693], ["O", 0.9645, 0.2979, 0.9588], ["O", 0.1228, 0.1243, 0.9839], ["La", 0.2716, 0.7268, 0.931], ["La", 0.6074, 0.0284, 0.8237], ["O", 0.045, 0.7381, 0.9543], ["O", 0.3325, 0.3967, 0.8362], ["O", 0.6265, 0.6295, 0.4445]]}, "structure_after_r2scan": {"lattice_angstrom": [[10.88, 0.0, 0.0], [0.0, 10.88, 0.0], [0.0, 0.0, 31.784]], "sites_fractional": [["Si", 0.0207, 0.0169, 0.4252], ["Si", 0.2288, 0.2236, 0.4282], ["Si", 0.9745, 0.4791, 0.4297], ["Si", 0.2716, 0.7592, 0.4271], ["Si", 0.4696, 0.973, 0.432], ["Si", 0.7623, 0.2756, 0.4247], ["Si", 0.5143, 0.5285, 0.4283], ["Si", 0.7286, 0.7266, 0.4293], ["Si", 0.1252, 0.3761, 0.3881], ["Si", 0.374, 0.1197, 0.3867], ["Si", 0.1281, 0.8717, 0.3853], ["Si", 0.3795, 0.6289, 0.3828], ["Si", 0.6199, 0.3827, 0.3848], ["Si", 0.872, 0.1254, 0.3854], ["Si", 0.6214, 0.8744, 0.3884], ["Si", 0.8727, 0.6237, 0.3864], ["Si", 0.0008, 0.2516, 0.343], ["Si", 0.25, 0.9985, 0.3419], ["Si", 0.999, 0.749, 0.3431], ["Si", 0.2499, 0.4994, 0.3433], ["Si", 0.4985, 0.2488, 0.3435], ["Si", 0.7472, 0.998, 0.3435], ["Si", 0.503, 0.7534, 0.3413], ["Si", 0.7498, 0.5009, 0.3417], ["Si", 0.125, 0.125, 0.2995], ["Si", 0.375, 0.375, 0.2995], ["Si", 0.125, 0.625, 0.2995], ["Si", 0.375, 0.875, 0.2995], ["Si", 0.625, 0.125, 0.2995], ["Si", 0.875, 0.375, 0.2995], ["Si", 0.625, 0.625, 0.2995], ["Si", 0.875, 0.875, 0.2995], ["Si", 0.0, 0.0, 0.2567], ["Si", 0.25, 0.25, 0.2567], ["Si", 0.0, 0.5, 0.2567], ["Si", 0.25, 0.75, 0.2567], ["Si", 0.5, 0.0, 0.2567], ["Si", 0.75, 0.25, 0.2567], ["Si", 0.5, 0.5, 0.2567], ["Si", 0.75, 0.75, 0.2567], ["Si", 0.125, 0.375, 0.2139], ["Si", 0.375, 0.125, 0.2139], ["Si", 0.125, 0.875, 0.2139], ["Si", 0.375, 0.625, 0.2139], ["Si", 0.625, 0.375, 0.2139], ["Si", 0.875, 0.125, 0.2139], ["Si", 0.625, 0.875, 0.2139], ["Si", 0.875, 0.625, 0.2139], ["Si", 0.0, 0.25, 0.1711], ["Si", 0.25, 0.0, 0.1711], ["Si", 0.0, 0.75, 0.1711], ["Si", 0.25, 0.5, 0.1711], ["Si", 0.5, 0.25, 0.1711], ["Si", 0.75, 0.0, 0.1711], ["Si", 0.5, 0.75, 0.1711], ["Si", 0.75, 0.5, 0.1711], ["Si", 0.125, 0.125, 0.1284], ["Si", 0.375, 0.375, 0.1284], ["Si", 0.125, 0.625, 0.1284], ["Si", 0.375, 0.875, 0.1284], ["Si", 0.625, 0.125, 0.1284], ["Si", 0.875, 0.375, 0.1284], ["Si", 0.625, 0.625, 0.1284], ["Si", 0.875, 0.875, 0.1284], ["Si", 0.9995, 0.0006, 0.0868], ["Si", 0.2522, 0.2478, 0.0864], ["Si", 0.0007, 0.4999, 0.0843], ["Si", 0.2504, 0.7491, 0.0842], ["Si", 0.4992, 0.0007, 0.0846], ["Si", 0.7495, 0.2509, 0.0844], ["Si", 0.4997, 0.499, 0.0848], ["Si", 0.7519, 0.7488, 0.0856], ["Si", 0.1264, 0.3686, 0.0437], ["Si", 0.3725, 0.1245, 0.0413], ["Si", 0.1237, 0.8788, 0.0434], ["Si", 0.3727, 0.6208, 0.0405], ["Si", 0.6243, 0.3748, 0.0403], ["Si", 0.8784, 0.1254, 0.0432], ["Si", 0.6263, 0.8743, 0.0431], ["Si", 0.8764, 0.6262, 0.0408], ["Si", 0.0216, 0.2296, 0.9996], ["Si", 0.225, 0.0202, 0.9992], ["Si", 0.9827, 0.7764, 0.9999], ["Si", 0.2648, 0.4692, 0.9992], ["Si", 0.479, 0.2666, 0.9982], ["Si", 0.7703, 0.9835, 0.0019], ["Si", 0.5221, 0.7298, 0.001], ["Si", 0.7298, 0.5223, 0.9985], ["O", 0.2276, 0.3389, 0.7495], ["O", 0.6342, 0.3833, 0.8821], ["La", 0.2121, 0.9673, 0.6243], ["O", 0.5018, 0.5795, 0.649], ["La", 0.7694, 0.428, 0.8235], ["O", 0.9615, 0.5012, 0.7945], ["O", 0.2273, 0.1601, 0.6599], ["La", 0.4462, 0.9452, 0.7313], ["O", 0.8686, 0.1369, 0.5304], ["O", 0.6144, 0.6054, 0.8185], ["La", 0.7695, 0.2542, 0.9214], ["O", 0.0248, 0.0791, 0.6046], ["O", 0.831, 0.302, 0.6005], ["O", 0.7397, 0.4748, 0.7111], ["La", 0.9599, 0.4911, 0.7193], ["O", 0.3951, 0.3847, 0.5527], ["O", 0.4339, 0.0995, 0.8628], ["O", 0.6213, 0.804, 0.7141], ["O", 0.501, 0.3838, 0.7437], ["La", 0.3652, 0.6826, 0.8214], ["La", 0.3284, 0.4797, 0.7001], ["O", 0.9929, 0.2819, 0.6988], ["O", 0.8714, 0.3709, 0.4408], ["O", 0.7845, 0.2583, 0.7835], ["La", 0.0916, 0.6125, 0.6187], ["O", 0.6914, 0.4818, 0.5528], ["La", 0.85, 0.9048, 0.9027], ["O", 0.7225, 0.0383, 0.9574], ["O", 0.59, 0.2675, 0.6463], ["La", 0.2386, 0.9848, 0.8297], ["O", 0.7852, 0.0937, 0.8708], ["Y", 0.4743, 0.9636, 0.5515], ["O", 0.9182, 0.6934, 0.5552], ["O", 0.0176, 0.0002, 0.7393], ["La", 0.9201, 0.0928, 0.8086], ["O", 0.2688, 0.4432, 0.6294], ["La", 0.6301, 0.6508, 0.8931], ["O", 0.9464, 0.7185, 0.743], ["O", 0.1154, 0.1763, 0.8148], ["La", 0.8353, 0.8871, 0.7196], ["O", 0.7324, 0.6992, 0.6131], ["O", 0.2831, 0.9561, 0.9582], ["O", 0.0706, 0.3269, 0.5458], ["La", 0.0928, 0.1003, 0.5303], ["O", 0.7795, 0.9418, 0.7863], ["La", 0.3966, 0.2324, 0.6106], ["O", 0.28, 0.2625, 0.4742], ["O", 0.2966, 0.0752, 0.5629], ["La", 0.4941, 0.2759, 0.4992], ["O", 0.7018, 0.2336, 0.4693], ["La", 0.5941, 0.6102, 0.7442], ["Y", 0.3866, 0.2539, 0.7818], ["La", 0.1512, 0.7867, 0.7223], ["O", 0.367, 0.8674, 0.4444], ["O", 0.221, 0.6054, 0.5584], ["O", 0.4876, 0.7517, 0.5688], ["La", 0.4809, 0.9905, 0.924], ["O", 0.9408, 0.494, 0.6423], ["O", 0.6266, 0.6285, 0.9853], ["La", 0.5707, 0.8042, 0.6406], ["O", 0.3249, 0.8392, 0.877], ["O", 0.3755, 0.3727, 0.9832], ["La", 0.664, 0.2666, 0.7217], ["O", 0.1201, 0.1231, 0.4412], ["O", 0.8741, 0.8782, 0.9857], ["O", 0.4498, 0.8745, 0.7987], ["O", 0.7774, 0.4785, 0.9528], ["O", 0.6357, 0.8682, 0.8862], ["La", 0.7221, 0.4793, 0.6303], ["O", 0.1437, 0.591, 0.6932], ["La", 0.4306, 0.3701, 0.8968], ["O", 0.0528, 0.8151, 0.6471], ["Y", 0.1382, 0.1625, 0.7257], ["O", 0.9738, 0.9625, 0.4699], ["O", 0.5453, 0.1242, 0.76], ["O", 0.6921, 0.9271, 0.5513], ["O", 0.526, 0.2146, 0.9529], ["O", 0.4856, 0.9997, 0.618], ["La", 0.8594, 0.3539, 0.5295], ["O", 0.1198, 0.5884, 0.8675], ["La", 0.039, 0.2825, 0.6277], ["O", 0.7869, 0.7805, 0.4728], ["La", 0.1164, 0.3858, 0.8265], ["O", 0.4733, 0.7827, 0.9566], ["O", 0.4222, 0.5856, 0.8932], ["La", 0.2162, 0.464, 0.5064], ["O", 0.1846, 0.7874, 0.7968], ["La", 0.9836, 0.5264, 0.9225], ["O", 0.0845, 0.894, 0.5508], ["O", 0.7617, 0.9614, 0.6505], ["La", 0.693, 0.6884, 0.5404], ["La", 0.0303, 0.7547, 0.5009], ["O", 0.0105, 0.5223, 0.477], ["O", 0.3107, 0.8685, 0.6807], ["La", 0.991, 0.7161, 0.8212], ["La", 0.7078, 0.1257, 0.6049], ["O", 0.3814, 0.6418, 0.7476], ["O", 0.0039, 0.9232, 0.8528], ["O", 0.9161, 0.3713, 0.8737], ["O", 0.1996, 0.5141, 0.9564], ["Y", 0.3992, 0.5584, 0.5885], ["O", 0.8501, 0.6816, 0.8832], ["O", 0.2149, 0.6823, 0.4655], ["O", 0.5531, 0.1617, 0.5547], ["O", 0.5188, 0.0255, 0.4772], ["La", 0.9036, 0.8772, 0.5998], ["La", 0.7556, 0.0157, 0.4897], ["O", 0.2944, 0.073, 0.7613], ["O", 0.4427, 0.4742, 0.4683], ["O", 0.9607, 0.2942, 0.9594], ["O", 0.1227, 0.1244, 0.9846], ["La", 0.2667, 0.7209, 0.9295], ["La", 0.609, 0.007, 0.8236], ["O", 0.0405, 0.7327, 0.9555], ["O", 0.3329, 0.3717, 0.8352], ["O", 0.6236, 0.6249, 0.4453]]}, "definitions": "The barrier for holes is the channel's valence edge less the insulator's, and that for electrons is the insulator's conduction edge less the channel's. By our own rule, the glass's valence edge passes over one filled level for every 20 anions, which in oxides usually puts it 0.2 to 0.7 eV under the highest, and with nitrogen can put it further. Its conduction edge passes over up to as many empty levels that are spread over fewer than ten atoms.", "run_times": ["r²SCAN and HSE06 on the channel's crystal in our DFT code (8 atoms): 26 s on 16 vCPUs (Intel Xeon).", "melt, quench and vibrations of the glass with PET-MAD, 6 runs (95 atoms): 1,788 to 1,852 s each on 4 vCPUs (AMD EPYC).", "r²SCAN relaxation of the glass in our DFT code, 6 runs (95 atoms): 297 to 774 s each on 16 vCPUs (AMD EPYC, Intel Xeon).", "levels of the glass in our DFT code, once with HSE06 and twice with dielectric-dependent PBE0, 6 runs (95 atoms): 332 to 578 s each on 16 vCPUs (AMD EPYC, Intel Xeon).", "melt and quench of the insulator on the channel with PET-MAD, 10 runs (204 atoms): 980 to 2,037 s each on 16 vCPUs (AMD EPYC).", "r²SCAN relaxation of the stack in our DFT code, 10 runs (204 atoms): 153 to 421 s each on 16 vCPUs (AMD EPYC, Intel Xeon)."]}